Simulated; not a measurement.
{"formula": "Ag2GaAlTe4", "space_group": "I-4", "property": "pair of antisites", "of": {"defect": "Al and Ga on each other's sites", "charge": 0}, "method": {"name": "r²SCAN+rVV10 supercell, relaxed in a fixed cell", "program": "dft", "known_error": "It wasn't checked against measurement; in our tests larger cells changed it by up to 0.52 eV, and may change it by more where the two atoms aren't neighbours or leave their sites."}, "notes": ["Two nearby atoms of unlike elements, from among Ag, Al, Ga and Te, were exchanged in a supercell of 64 atoms that repeats every 12.7 Å, and all atoms were relaxed in the fixed cell.", "Only the neutral defect was calculated, though in a crystal with a gap a charged one may cost less.", "An element's sites are numbered in the order in which the structure lists them.", "The values leave out spin–orbit coupling.", "The remaining notes are on the crystal's structure and ground state.", "r²SCAN+rVV10 puts Cu's and Ag's filled d levels too high, so such a compound's gap is typically 0.6 to 1.1 eV too narrow, and can close.", "With spin–orbit coupling a gap in r²SCAN+rVV10 is usually too narrow, so it needn't be nearer the real one than the gap without."], "structure": {"cell": {"a": 6.339, "c": 12.021}, "sites": [["Ag", "2a", 0, 0, 0], ["Ag", "2c", 0, 0.5, 0.25], ["Ga", "2b", 0, 0, 0.5], ["Al", "2d", 0, 0.5, 0.75], ["Te", "8g", 0.2305, 0.25, 0.6254]], "relaxed_in": "r²SCAN+rVV10", "starting_structure": "a calculated one from the Open Quantum Materials Database"}, "values": {"energy_to_exchange_two_nearby_atoms_eV": -0.01}, "ground_state": {"method": "r²SCAN+rVV10", "program": "dft", "energy_above_hull_meV_per_atom": 1, "magnetic_order": "none"}, "notes_on_the_results": {"notes": ["The cheapest pair that stays exchanged is Al–Ga (4.37 Å), whose exchange takes −0.01 eV. Since that is below zero, the crystal is lower with some atoms exchanged than in this order.", "The mean distance to the atoms that were nearest to each site goes from 2.62 to 2.63 Å with Ga on Al's site (4 Te) and from 2.63 to 2.62 Å with Al on Ga's site (4 Te).", "The crystal's gap in r²SCAN+rVV10 is 1.19 eV, and the swap leaves no level deep in it, and no free electrons or holes.", "A learned potential (PET-OMat) gave DFT its first guesses, and found no other low minimum by pushing the atoms around this pair, leaving aside any in which it goes back. Also relaxed: Ga–Te (5.20 Å), 4.89 eV higher; Ga–Te (5.35 Å) from a pushed guess, 4.92 eV higher; Ga–Te (5.07 Å), 4.94 eV higher; Ga–Te (5.35 Å) from its first guess, 5.05 eV higher. Ga–Te (2.63 Å) doesn't count, since on relaxing one of the two atoms goes back to its own site. Further pairs were relaxed only with that potential, which puts Ag2–Al (4.48 Å), Ag1–Ga (4.48 Å), Ag1–Al (4.37 Å) and 4 more higher, though it can misrank them."]}, "run_times": {"this_property": ["The learned potential PET-OMat, relaxations of a supercell with an antisite pair, 2 runs (64 atoms): 46 s (9 defect positions) and 96 s (3 defect positions) on 16 vCPUs (AMD EPYC).", "r²SCAN+rVV10 relaxation in a fixed cell, 9 runs (64 atoms, 9 k-points): from 65 s (4 steps) to 4.8 min (19 steps) on 16 vCPUs (AMD EPYC), summing to 23 min.", "r²SCAN+rVV10 single point, 18 runs (64 atoms): from 71 s (16 k-points) to 3.2 min (9 k-points, spin-polarised) on 16 vCPUs (AMD EPYC), summing to 33 min.", "r²SCAN+rVV10 single point, 2 runs (8 atoms): 11 s (72 k-points) and 15 s (128 k-points) on 4 vCPUs (AMD EPYC).", "Together these used 16 vCPU-hours.", "Its runs, timed or not, include those on the perfect crystal."]}}